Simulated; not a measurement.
{"formula": "Mg2PtAu", "space_group": "P4/mmm", "property": "optical response and colour of a metal", "method": {"name": "r²SCAN", "program": "dft", "known_error": "In our tests on 21 metals, its reflectance near 633 nm missed the measured one by 4 percentage points in the median, but by 19 to 28 in copper, TiN and AuAl₂, and in an earlier test by 38 in VN."}, "notes": ["The spectrum is that of independent particles, without local fields or spin–orbit coupling. The free electrons' damping isn't calculated, but taken as 0.1 eV. The transitions between bands are smeared by 0.1 eV, and their lifetimes, which would smooth peaks and dips, are left out.", "A reflectance is a flat surface's at normal incidence, and the colour is that of its mirror reflection in daylight. They and ε are means over polarisations. The film is free-standing and has that mean ε, and the sunlight is AM1.5G. The sphere is far smaller than the wavelength, and a value for a range is a mean over photon energy.", "r²SCAN puts the filled d bands of Au too high, so any transitions from them begin too low, in a true metal by some tenths of an eV.", "The lowest plasmon is taken as the first energy at which ε₁ rises through zero with an ε₂ under 2, or under 5 if that zero is sharp. The strongest peak of energy loss can lie far higher. Over 8 eV ε₁ often grazes zero, so the plasmon can be many eV wide, and another zero could have counted. Its energy hasn't been tested against measurement."], "caution": "The crystal's structure or ground state is in some doubt; see the notes after the results.", "values": {"unscreened_plasma_energy_of_free_electrons_eV": 7.39, "least_unscreened_plasma_energy_over_polarisations_eV": 6.84, "polarisation_of_plasmon_and_onset": "along c", "lowest_plasmon_eV": 15.49, "interband_onset_eV": null, "reflectance_percent": {"450 nm": 73, "550 nm": 74, "633 nm": 76, "650 nm": 76}, "permittivity_at_633_nm": {"ε1": -18, "ε2": 16}, "interband_ε2": {"0.5 eV": 96, "0.75 eV": 56, "1 eV": 28, "1.25 eV": 21, "1.5 eV": 19, "2 eV": 14, "3 eV": 5.7, "5 eV": 3.4}, "plasmonic_quality_−ε1/ε2_at_633_nm": 1.2, "colour_CIELAB": {"L*": 89, "a*": 0, "b*": 1, "C*": 1}, "sunlight_absorbed_by_an_opaque_piece_percent": 20, "daylight_through_a_10_nm_film_percent": 26, "width_of_hyperbolic_range_eV": 0.0, "absorption_of_a_small_sphere_in_water_um2_per_um3": {"400 to 700 nm": 16, "700 to 1350 nm": 2.7}, "mean_interband_ε2_from_800_to_2500_nm": 40}, "structure": {"cell": {"a": 3.095, "c": 6.876}, "sites": [["Mg", "2g", 0, 0, 0.2371], ["Pt", "1c", 0.5, 0.5, 0], ["Au", "1d", 0.5, 0.5, 0.5]], "relaxed_in": "r²SCAN", "starting_structure": "a calculated one from the Alexandria database"}, "ground_state": {"method": "r²SCAN", "program": "dft", "energy_above_hull_meV_per_atom": 12, "magnetic_order": "none"}, "notes_on_the_results": {"notes": ["The free electrons' plasma energy is 7.39 eV (7.0 across c and 8.1 along c). The plasmon is given for light polarised along c, where the crystal conducts best. That polarisation's ε₁ first rises through zero at 5.75 eV, but with an ε₂ of 3.3 that is too damped to count as a plasmon. With such a loss a zero counts only if its width is under a fifth of its energy, and this one's width is more than that energy. The lowest zero that is sharp, or has little loss, is the plasmon at 15.49 eV.", "Up to 8 eV, the mean ε₂ of the transitions between bands has a local peak of 97 at 0.5 eV. For light polarised along c, the ε₂ of the transitions between bands is already over 1 at 0.3 eV, the lowest energy that is looked at, so no onset is given. A clear window, in which it stays under 1 just above the plasmon, is looked for only where the plasmon lies under 5 eV.", "At 633 nm, depending on the polarisation, it reflects 74% across c and 80% along c, a contrast of 7 points by the unrounded values.", "Between 0.5 and 5 eV, a small sphere of it in water absorbs with its most prominent peak at 4.16 eV, where its cross-section for each volume is 116 μm² per μm³ and ε is −2.9 + 3.5i for the polarisation that absorbs most. The sphere's plasmon needs ε₁ near −3.5 and a small ε₂.", "From 7.45 eV to 7.71 eV, ε₁ is negative for one polarisation and positive for another, and that is the widest of several such stretches. But to count as hyperbolic it has to be larger in size than ε₂ in both, and no such range is 0.05 eV wide. Within that stretch it comes nearest at 7.57 eV, where ε is 0.06 + 2.6i across c and −0.08 + 2.6i along c.", "The remaining notes are on the crystal's structure and ground state.", "The crystal's relaxation began in space group Pmmm with 4 atoms in the primitive cell, and ended within 0.03 Å of the higher symmetry of space group P4/mmm.", "Learned potentials relaxed some other structures of this formula and put them higher, and DFT didn't calculate them, so one may still be lower."]}, "run_times": {"this_property": ["r²SCAN single point with independent-particle optics (4 atoms, 880 k-points, 440-point k-mesh for the optics, 56 bands, k·p interpolation between the k-points): 42 s on 4 vCPUs (AMD EPYC)."]}}